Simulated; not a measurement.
{"formula": "YScO2Se", "space_group": "P2_1/m", "property": "point defect", "of": {"defect": "N on Se's site"}, "method": {"name": "r²SCAN supercell at one k-point, searched from several starting structures in PBEsol, corrected for its size, and set against HSE06's band edges", "program": "VASP 6.6.1, with our DFT code for the band edges and the permittivity, and pydefect 0.10.1 for the correction", "known_error": "Twenty-four acceptors' levels were 0.26 eV from measured ones on average, and mostly too deep; formation energies were 0.5 eV off for Schottky and Frenkel pairs, nearly all in halides, and a like calculation of neutral oxygen vacancies was 0.8 eV off."}, "notes": ["Charges from +3 to −1 were calculated, in a supercell of 60 atoms whose images lie 10.1 Å apart. There, at one mean-value k-point, away from Γ, VASP relaxed 16 defect structures with PBEsol, and then, with r²SCAN, the best at each charge that the defect held. A relaxation stops, often at its first step in the second functional, once it is predicted to gain under 4 meV more in the first or 8 meV in the second, and that gain is counted. One that runs out of steps may have up to 50 meV left. The size correction (after Kumagai and Oba) uses a static permittivity of 11 to 21 by axis.", "N₂ and O₂ are taken as no richer than at 1000 K and 1 bar, and all else is at 0 K.", "The remaining notes are on the crystal's structure and ground state.", "The gap in r²SCAN is typically 20 to 30% too narrow, by our tests."], "caution": "Some of these results are doubtful; see the notes after them.", "structure": {"cell": {"a": 6.378, "b": 3.935, "c": 7.322, "beta": 110.66}, "sites": [["Y", "2e", 0.1879, 0.25, 0.4343], ["Sc", "2e", 0.1562, 0.25, 0.9269], ["O", "2e", 0.9691, 0.25, 0.1038], ["O", "2e", 0.9861, 0.25, 0.6333], ["Se", "2e", 0.5328, 0.25, 0.2551]], "relaxed_in": "r²SCAN", "starting_structure": "a calculated one from the Alexandria database"}, "values": {"host_band_gap_eV": 3.25, "stable_charges": [2, 1, -1], "further_charges_may_be_stable": true, "transition_levels": [{"charges": "+2/+1", "above_valence_band_eV": 0.28, "below_conduction_band_eV": 2.97}, {"charges": "+1/-1", "above_valence_band_eV": 0.92, "below_conduction_band_eV": 2.32}], "formation_energy_with_fermi_level_at_valence_band_top_eV": {"+3": 3.63, "+2": 2.96, "+1": 3.24, "0": 4.17, "-1": 5.08}, "formation_energy_with_fermi_level_in_mid_gap_eV": 3.46, "growth_for_these_energies": {"favours_the_defect": "most", "chemical_potentials_from_elements_at_0_K_eV": {"N": -1.03, "Se": -1.15}, "in_equilibrium_with": ["N₂ gas at 1000 K and 1 bar", "solid Sc₂O₃ from the Materials Project", "solid Y₂Se₃ from the Materials Project", "solid Y₂O₂Se from the Materials Project", "solid ScN from the Materials Project"]}, "unpaired_electrons": {"+2": 1, "+1": 0, "-1": 0}, "capture_of_a_carrier": {"charge_before": 0, "captures": "electron", "zero_phonon_line_eV": 2.34, "relaxation_energy_eV": 0.79, "mean_phonon_energy_meV": 35, "huang_rhys_factor": 22.6, "classical_barrier_to_nonradiative_capture_eV": 0.75, "emission_peak_if_radiative_eV": 1.54, "emission_width_at_300_K_eV": 0.51}}, "ground_state": {"method": "r²SCAN", "program": "our DFT code", "energy_above_hull_meV_per_atom": 5, "magnetic_order": "none"}, "notes_on_the_results": {"notes": ["Aligned by the mean electrostatic potential, HSE06's valence-band top lies 0.29 eV below r²SCAN's, and its conduction-band bottom 0.25 eV above r²SCAN's, whose gap is 2.70 eV with the supercell's settings. Unless it is said below, a deep level stays put while those edges move, so its depth changes by that edge's shift.", "The level (+1/−1) takes more than one electron at once, but there the charge 0 lies 0.01 eV higher, so near that a negative U isn't shown.", "At a charge of −1, it has 3 Y at 2.21 to 2.29 Å and 1 O at 2.85 Å, where Se had 1 Sc at 2.73 Å, 3 Y at 2.93 to 3.06 Å and 1 O at 3.22 Å (of which 1 Sc is now 3.43 Å away), and lies 1.0 Å off the site. At a charge of +1, it has 1 Se at 1.94 Å, 1 Sc at 2.25 Å and 2 Y at 2.43 to 3.01 Å, where Se had 1 Sc at 2.73 Å, 3 Y at 2.93 to 3.06 Å and 1 O at 3.22 Å (of which 1 Y is now 4.01 Å away and 1 O is now 3.73 Å away), and lies 1.0 Å off the site, and one Se atom has moved 1.3 Å towards the defect's site. At a charge of +2, with one unpaired electron and 70% of the atoms' spin on one N, it has 1 Se at 1.84 Å, 1 Sc at 2.36 Å and 2 Y at 2.60 to 3.11 Å, where Se had 1 Sc at 2.73 Å, 3 Y at 2.93 to 3.06 Å and 1 O at 3.22 Å (of which 1 Y is now 4.13 Å away and 1 O is now 3.80 Å away), and lies 1.1 Å off the site, and one Se atom has moved 1.3 Å towards the defect's site.", "These energies put the crystal 5 meV per atom above its competing phases of other formulas, which is within the functional's error, so it is taken as level with them, which narrows the chemical potentials' range or fixes them.", "At a charge of 0 the defect can capture an electron from the conduction-band bottom, which frees 2.34 eV. The atoms then move, by 3.0 amu^½ Å in mass-weighted distance, and give 0.79 eV to phonons, so the emission peaks at 1.54 eV. Of that relaxation, 0.26 eV is the correction for the cell's size, mostly for the ions' polarisation beyond it. The motion and its forces are only those within the cell. By the forces that set off that motion, the phonons' mean energy is 35 meV, and so the Huang–Rhys factor is 23. That makes the band 0.39 eV wide at half its height in the cold, and 0.51 eV at 300 K. The two states' parabolas cross 0.75 eV up, which is the classical barrier to capture without light. Any error in HSE06's gap passes into these energies. This capture is at the level (0/−1), 0.91 eV above the valence-band top and 2.34 eV below the conduction-band bottom. That isn't among the levels above, since the state at a charge of 0 misses being stable by 0.01 eV where it comes nearest. In that state, with one unpaired electron and 82% of the atoms' spin on one N, it has 3 Y at 2.30 to 2.43 Å and 1 O at 2.82 Å, where Se had 1 Sc at 2.73 Å, 3 Y at 2.93 to 3.06 Å and 1 O at 3.22 Å (of which 1 Sc is now 3.56 Å away), and lies 1.0 Å off the site. Stiff modes rule the phonons' mean energy, so the Huang–Rhys factor is a lower bound. In our tests in GaN, this method's emission peaks were 0.15 to 0.9 eV too low.", "That near the valence-band top, and at so high a charge, (+2/+1) may not lie in the gap at all, given the error of the correction for the cell's size.", "At a charge of +3, where it isn't stable, the last carriers may be the band's own, which only so small a cell holds near the defect. The level (+2/+1) lies inside r²SCAN's own valence band, and would leave the gap if it moved with that edge to HSE06's. Only the nearest neighbours are listed, so longer bonds may be left out. HSE06 often makes so wide a gap too narrow, by a few tenths of an eV or, in the widest, by over 2 eV, so levels may lie further from one edge or both than is given, and one just inside the true gap may be missed. The edges' error also passes into the formation energies of charged states, and of those with a shallow or localised carrier."]}, "run_times": {"this_property": ["Our DFT code, r²SCAN single point (10 atoms, 54 k-points): 9 s on 4 vCPUs (AMD EPYC).", "Our DFT code, HSE06 single point with band energies (10 atoms, 54 k-points, bands at 3 k-points): 46 s on 16 vCPUs (AMD EPYC).", "Our DFT code, r²SCAN single point with band energies (10 atoms, 120 k-points, bands at 4 k-points): 12 s on 4 vCPUs (AMD EPYC).", "Our DFT code, r²SCAN DFPT Γ-point phonons, permittivity and Born charges with their ground state (10 atoms, 54 k-points, further k-points of its own for the field's response): 26 s on 16 vCPUs (AMD EPYC).", "pydefect, finite-size charge corrections, 18 runs: 1 to 4 s each on 4 vCPUs, summing to 39 s.", "Its runs, timed or not, include those on the perfect crystal, and any on an element, but not those behind its hull of competing phases."]}}